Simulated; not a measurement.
{"formula": "C18H17ClN2O2", "space_group": "P-1", "property": "spin–orbit splittings at the band edges", "method": {"name": "r²SCAN with spin–orbit coupling", "program": "dft", "known_error": "In our tests on 11 semiconductors with no atom heavier than tellurium, r²SCAN's split-off energies were typically 5% under the measured ones (in Carrier and Wei, arXiv:cond-mat/0403409), while its gaps are usually too narrow, and its spin splittings have had only one test against measurement (Sakano et al., arXiv:1205.3005)."}, "notes": ["The bands, and so the gap, were made self-consistent with spin–orbit coupling, with no atom moved.", "The crystal has an inversion, which with time reversal keeps every level twofold, so no band's spins are split.", "Coordinates of k are in the reciprocal axes of the conventional cell."], "caution": "The crystal's structure or ground state is in some doubt; see the notes after the results.", "structure": {"cell": {"a": 7.471, "b": 9.795, "c": 11.085, "alpha": 109.17, "beta": 99.77, "gamma": 96.19}, "sites": [["C", "2i", 0.0859, 0.3281, 0.4813], ["C", "2i", 0.0978, 0.3482, 0.2654], ["C", "2i", 0.1201, 1.0241, 0.374], ["C", "2i", 0.1203, 0.116, 0.2986], ["C", "2i", 0.1393, 0.8791, 0.3213], ["C", "2i", 0.1337, 0.0511, 0.1664], ["C", "2i", 0.1591, 0.8168, 0.1922], ["C", "2i", 0.1531, 0.9066, 0.1161], ["C", "2i", 0.1876, 0.6673, 0.1427], ["C", "2i", 0.2841, 0.3924, 0.891], ["C", "2i", 0.3115, 0.2451, 0.8857], ["C", "2i", 0.3588, 0.9323, 0.8484], ["C", "2i", 0.3483, 0.1505, 0.778], ["C", "2i", 0.377, 0.7866, 0.8207], ["C", "2i", 0.3719, 0.9998, 0.7559], ["C", "2i", 0.4083, 0.7039, 0.6996], ["C", "2i", 0.4052, 0.9173, 0.6349], ["C", "2i", 0.4221, 0.7716, 0.6087], ["H", "2i", -0.0221, 0.3051, 0.1836], ["H", "2i", 0.0598, 0.6876, 0.5132], ["H", "2i", 0.139, 0.4453, 0.5151], ["H", "2i", 0.1053, 0.067, 0.4743], ["H", "2i", 0.084, 0.4585, 0.3235], ["H", "2i", 0.1395, 0.8116, 0.3817], ["H", "2i", 0.1296, 0.1158, 0.1038], ["H", "2i", 0.1641, 0.2856, 0.5487], ["H", "2i", 0.1844, 0.6032, 0.2065], ["H", "2i", 0.1643, 0.86, 0.0151], ["H", "2i", 0.2223, 0.3554, 0.2265], ["H", "2i", 0.2982, 0.2173, 0.971], ["H", "2i", 0.3335, 0.9949, 0.9426], ["H", "2i", 0.3628, 0.7328, 0.8909], ["H", "2i", 0.3607, 0.1898, 0.6981], ["H", "2i", 0.4191, 0.5894, 0.6774], ["H", "2i", 0.415, 0.9671, 0.5618], ["O", "2i", 0.2492, 0.4651, 1.0103], ["O", "2i", 0.2889, 0.4434, 0.8055], ["N", "2i", 0.1094, 0.2606, 0.3489], ["N", "2i", 0.2206, 0.6107, 0.0281], ["Cl", "2i", 0.4561, 0.6707, 0.4551]], "relaxed_in": "r²SCAN+rVV10", "starting_structure": "a measured one from the Crystallography Open Database"}, "values": {"r²SCAN_gap_without_the_coupling_eV": 1.89, "r²SCAN_gap_with_the_coupling_eV": 1.89, "valence_top_at": "zone-boundary point k = (0.5, 0, −0.5)", "conduction_bottom_at": "near k = (0.33, 0.25, −0.25)", "valence_spin_splitting_meV": 0, "valence_spin_splitting_coefficient_α_eV_Å": 0, "conduction_spin_splitting_meV": 0, "conduction_spin_splitting_coefficient_α_eV_Å": 0}, "ground_state": {"method": "r²SCAN+rVV10", "program": "dft", "energy_above_hull_meV_per_atom": 272, "magnetic_order": "none"}, "notes_on_the_results": {"notes": ["Without the coupling, neither edge is a threefold level that lies clear of the other bands, so no split-off energy is given.", "The remaining notes are on the crystal's structure and ground state.", "Its volume ends 8% smaller and its cell's a ends 8% shorter than in the measured structure from which it began. The calculation leaves out thermal and zero-point expansion.", "In our tests on crystals of molecules, so narrow a gap in r²SCAN+rVV10 was typically 25 to 40% narrower than HSE06's, which may itself be too narrow."]}, "run_times": {"this_property": ["r²SCAN single point, 2 runs (80 atoms): 8 s (18 k-points) and 15 s (60 k-points) on 16 vCPUs (AMD EPYC).", "r²SCAN single point with band energies, 3 runs (80 atoms, 18 k-points): from 16 s (bands at 15 k-points) to 50 s (bands at 66 k-points) on 16 vCPUs, summing to 83 s.", "r²SCAN+SOC single point with band energies (80 atoms, 18 k-points, with a search for the band edges over many further k-points): 59 s on 16 vCPUs (Intel Xeon).", "Together these used 44 vCPU-minutes."]}}